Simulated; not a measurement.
{"formula": "Mg2Ga2Se5", "space_group": "P-3m1", "property": "Seebeck coefficient against doping and temperature", "of": {"carriers": "electrons"}, "method": {"name": "Boltzmann equation at a constant relaxation time, on r²SCAN's bands with spin–orbit coupling and without rVV10", "program": "The DFT code and BoltzTraP2 26.3.1", "known_error": "In our tests on 18 doped crystals with gaps under 1 eV in r²SCAN, it missed 76 measured coefficients by 24 μV/K in the median, and nine in ten by under 100. Our checks add no k-points between the lines that a note describes, so a value can occasionally be off by several times what they show, above all where many bands cross near an edge, as in a supercell."}, "notes": ["Each mass is that of one parabolic band with as many electrons and the same conductivity or Seebeck coefficient. Those are of the electrons alone, and count the undoped crystal's own among them.", "The values without an axis are for grains of all orientations side by side.", "While one sign of carrier conducts, the coefficient depends on how the relaxation time changes with energy, and not on its length. The second set of values has scattering in proportion to the density of states, which in doped crystals missed measurements by more, nearly always falling short, and sometimes had the wrong sign.", "Doping only moves the Fermi level in the static crystal's bands, which is crude at 10²¹ per cm³. Phonon drag and polarons are left out, and whether the crystal can be so doped or so heated isn't calculated."], "caution": "Some of these results are doubtful; see the notes after them.", "values": {"net_doping_per_cm3": [1e+18, 1e+19, 1e+20, 1e+21], "seebeck_coefficient_microvolt_per_K": {"300 K": [-262, -101, -26, null], "600 K": [-356, -174, -55, null], "900 K": [-405, -227, -92, null]}, "seebeck_coefficient_with_scattering_by_density_of_states_microvolt_per_K": {"300 K": [-212, -60, -18, null], "600 K": [-296, -117, -26, null], "900 K": [-345, -162, -34, null]}, "seebeck_coefficient_by_axis_microvolt_per_K": {"a": {"300 K": [-263, -103, -29, null], "600 K": [-360, -179, -59, null], "900 K": [-411, -234, -96, null]}, "c": {"300 K": [-255, -91, 2, null], "600 K": [-336, -149, -12, null], "900 K": [-377, -188, -46, null]}}, "conductivity_over_relaxation_time_1e18_per_ohm_m_s": {"300 K": [0.17, 1.6, 11, null], "600 K": [0.15, 1.5, 11, null], "900 K": [0.15, 1.3, 10, null]}, "conductivity_over_relaxation_time_by_axis_1e18_per_ohm_m_s": {"a": {"300 K": [0.2, 1.9, 15, null], "600 K": [0.19, 1.8, 14, null], "900 K": [0.18, 1.7, 14, null]}, "c": {"300 K": [0.11, 0.95, 2.9, null], "600 K": [0.09, 0.8, 2.9, null], "900 K": [0.075, 0.65, 2.8, null]}}, "undoped_seebeck_coefficient_microvolt_per_K": {"600 K": -578, "900 K": -402}, "undoped_seebeck_coefficient_with_scattering_by_density_of_states_microvolt_per_K": {"600 K": -704, "900 K": -472}, "undoped_seebeck_coefficient_by_axis_microvolt_per_K": {"a": {"600 K": -540, "900 K": -382}, "c": {"600 K": -755, "900 K": -509}}, "undoped_conductivity_over_relaxation_time_1e18_per_ohm_m_s": {"600 K": 0.0013, "900 K": 0.034}, "undoped_conductivity_over_relaxation_time_by_axis_1e18_per_ohm_m_s": {"a": {"600 K": 0.0016, "900 K": 0.043}, "c": {"600 K": 0.00067, "900 K": 0.016}}, "undoped_carriers_of_each_sign_per_cm3": {"600 K": 7400000000000000.0, "900 K": 2.2e+17}, "fermi_level_above_the_conduction_band_bottom_eV": {"300 K": [-0.01, 0.09, 0.36, null], "600 K": [-0.08, 0.07, 0.36, null], "900 K": [-0.17, 0.02, 0.34, null]}, "conductivity_mass_in_electron_masses": {"300 K": [0.17, 0.18, 0.26, null], "600 K": [0.18, 0.19, 0.27, null], "900 K": [0.2, 0.21, 0.28, null]}, "seebeck_mass_in_electron_masses": {"300 K": [0.16, 0.17, 0.19, null], "600 K": [0.17, 0.18, 0.2, null], "900 K": [0.18, 0.19, 0.23, null]}, "highest_power_factor_over_relaxation_time_1e10_W_per_m_K2_s": {"300 K": 1.6, "600 K": 4.6, "900 K": 14}, "doping_at_that_power_factor_per_cm3": {"300 K": 6e+18, "600 K": 2e+19, "900 K": 2e+20}, "seebeck_coefficient_at_that_power_factor_microvolt_per_K": {"300 K": -132, "600 K": -136, "900 K": -87}, "with_a_coefficient_of_at_least_100_microvolt_per_K": {"highest_power_factor_over_relaxation_time_1e10_W_per_m_K2_s": {"900 K": 8.4}, "doping_at_that_power_factor_per_cm3": {"900 K": 4e+19}, "seebeck_coefficient_at_that_power_factor_microvolt_per_K": {"900 K": -129}}, "gap_of_these_bands_eV": 0.83}, "structure": {"cell": {"a": 3.881, "c": 16.001}, "sites": [["Mg", "2d", "1/3", "2/3", 0.0995], ["Ga", "2d", "1/3", "2/3", 0.6696], ["Se", "1a", 0, 0, 0], ["Se", "2d", "1/3", "2/3", 0.3978], ["Se", "2d", "1/3", "2/3", 0.8137]], "relaxed_in": "r²SCAN+rVV10", "starting_structure": "a calculated one, made by putting other elements into a structure from the Materials Project or the Crystallography Open Database and relaxing it with the learned potential PET-OMat"}, "ground_state": {"method": "r²SCAN+rVV10", "program": "dft", "energy_above_hull_meV_per_atom": 8, "magnetic_order": "none"}, "notes_on_the_results": {"notes": ["The undoped crystal's own electrons and holes change the coefficient by 10 μV/K or more up to 10¹⁸ per cm³ at 900 K, and the second set's often at heavier doping and lower temperature too. Those values hang on the gap, and on giving electrons and holes the same relaxation time. r²SCAN usually makes a gap too narrow. HSE06 gives these bands a gap of 1.24 eV.", "The bands have a gap of 0.83 eV, against a gap of 0.96 eV without spin–orbit coupling.", "The sums count the calculated bands' states within 1.2 eV of the band edges, with BoltzTraP2's limit on the Fermi function's argument (fd._FD_XMAX) set to 60. For the second set, our script finds the mean squared velocity at each energy in bins of 0.005 meV, on up to eight randomly shifted k-meshes.", "BoltzTraP2 interpolated the bands from 617 k-points that symmetry leaves distinct, and misses further points near the edges by about 1 meV. The crystal's lattice planes lie up to 16.0 Å apart, so each k-point near a band edge was put on a line of 16 across the zone, at right angles to those planes. As a check, the sums were repeated with lines of half as many, and with a Fourier series that is smoother from one line to the next, each time with other random shifts. That changes the given tables of Seebeck coefficients and conductivities by 1% or less, with a coefficient's size taken as at least 86 μV/K and at most 500.", "The undoped values hang on the gap, and the coefficient above all on the assumption that electrons and holes have the same relaxation time. At 600 K they hold only for a perfect crystal, since a real one's defects can outnumber so few carriers. At 300 K so few carriers cross the gap that they aren't given.", "A null Seebeck coefficient at one doping is where the Fermi level would lie over 0.5 eV beyond the gap, which wasn't calculated.", "The highest power factor is sought among the dopings of 10¹⁷ to 10²¹ per cm³ that give the coefficient the carriers' own sign, and leave the Fermi level within 0.5 eV of the gap. At 900 K it is still rising at one of those limits. At 900 K its coefficient is under 100 μV/K in size, so the carriers' own conduction of heat would leave a poor thermoelectric.", "The remaining notes are on the crystal's structure and ground state.", "At its size, the gap in r²SCAN+rVV10 is typically 20 to 40% too narrow, by our tests, and can be under half the real one."]}, "run_times": {"this_property": ["r²SCAN single point, 2 runs (9 atoms): 8 s (72 k-points) and 9 s (225 k-points) on 4 vCPUs (Intel Xeon).", "r²SCAN single point with band energies (9 atoms, 144 k-points, bands at 95 k-points): 5 s on 16 vCPUs (AMD EPYC).", "r²SCAN single point with band energies (9 atoms, 144 k-points, bands at 4 k-points): 7 s on 4 vCPUs (Intel Xeon 6975P-C).", "r²SCAN+SOC single point with band energies, 4 runs (9 atoms, 144 k-points): from 8 s (bands at 3 k-points) to 18 s (bands at 67 k-points) on 16 vCPUs (AMD EPYC), summing to 48 s.", "r²SCAN+SOC single point with band energies, 3 runs (9 atoms, 144 k-points, bands at 179 k-points): 3.8 to 4.3 min each on 4 vCPUs (Intel Xeon), summing to 12 min.", "BoltzTraP2, band interpolation and Boltzmann transport, 3 runs (9 atoms, 9 bands): from 32 s to 40 s (both of those: 617 irreducible k-points) on 4 vCPUs (AMD EPYC), summing to 1.8 min.", "Together these used 72 vCPU-minutes."]}}